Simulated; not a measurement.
{"formula": "Pb3EuI8", "space_group": "R-3m", "property": "Mössbauer parameters", "of": {"nucleus": "151Eu"}, "method": {"name": "r²SCAN+rVV10", "program": "dft", "known_error": "In our tests its isomer shifts missed 26 measured ones by 1.3 mm/s on average, of a range of 14."}, "notes": ["The parameters are for atoms at rest. Velocities are for the γ ray of 21.54 keV. The coupling is eQVzz, for the ground level's tabulated quadrupole moment Q of +903 mb (Stone, IAEA, INDC(NDS)-0833, 2021).", "The isomer shift is against EuF₃, from the density at the nucleus by a straight line that is fitted to the measured shifts of 26 sites. It spreads the shifts of Eu(II) about half as widely again as they are measured. For Eu(III) it has held only in oxides and a fluoride. Beside Cl and Br, r²SCAN left that ion partly divalent, and its shift 4 mm/s too low. We haven't compared this nucleus's calculated couplings with measured ones.", "Spin–orbit coupling is left out, which can move the gradients at and beside Pb, Eu and I. In our tests it moved some heavy elements' by next to nothing, and Bi's in Bi₂Se₃ by over half.", "The gradients are those of the magnetic state, whose order, uneven filling of the orbitals or slight distortion can give a site a gradient or an asymmetry that the structure's symmetry forbids.", "The remaining notes are on the crystal's structure and ground state.", "r²SCAN can make the volume of a compound of divalent Eu 5% too small.", "r²SCAN puts europium's filled 4f states too high, so the real gap may be much wider than r²SCAN's.", "With spin–orbit coupling a gap in r²SCAN+rVV10 is usually too narrow, so it needn't be nearer the real one than the gap without.", "r²SCAN+rVV10 can choose the wrong magnetic order, or give one to a crystal that really has none."], "caution": "The crystal's structure or ground state is in some doubt; see the notes after the results.", "values": {"sites": {"Eu": {"isomer_shift_mm_per_s": -13.1, "quadrupole_coupling_mm_per_s": 0.62, "Vzz_1e21_V_per_m2": 0.49, "asymmetry": 0, "Vzz_axis": "along c"}}}, "structure": {"cell": {"a": 4.583, "c": 84.479}, "sites": [["Pb", "3a", 0, 0, 0], ["Pb", "6c", 0, 0, 0.0831], ["Eu", "3b", 0, 0, 0.5], ["I", "6c", 0, 0, 0.1885], ["I", "6c", 0, 0, 0.2724], ["I", "6c", 0, 0, 0.3555], ["I", "6c", 0, 0, 0.4385]], "relaxed_in": "r²SCAN+rVV10", "starting_structure": "a calculated one, made by putting other elements into a structure from the Materials Project or the Crystallography Open Database and relaxing it with the learned potential PET-OMat"}, "ground_state": {"method": "r²SCAN+rVV10", "program": "dft", "energy_above_hull_meV_per_atom": 3, "magnetic_order": "ferromagnetic", "kind_of_order_is_decided_in_this_method": false}, "notes_on_the_results": {"notes": ["No hyperfine field is given, since in our tests at Eu and Gd its contact part was 3 to 8 times the whole measured field.", "The remaining notes are on the crystal's structure and ground state.", "The magnetic order is undecided, since the lowest states are too close to rank with confidence."]}, "run_times": {"this_property": ["r²SCAN+rVV10 single point with electric field gradients (12 atoms, 128 k-points, spin-polarised): 20 s on 16 vCPUs (AMD EPYC)."]}}